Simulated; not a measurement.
{"series": "The resistivity of foreign atoms between the sites of IrAl", "what_changes": "the foreign element", "about": "These values are gathered from the members' own records, and the series may have further members that aren't given here. A pair of members is compared in the methods that have both. The methods disagree on it if two put it in opposite orders, each by more than any stated margin, and it's otherwise too close to tell if one is within that margin. Signs are counted likewise. A percentage is null where the mean size is within the margin. Agreement between methods doesn't show that they're right.", "quantities": [{"quantity": "the added resistivity in the dilute limit, in µΩ·cm per at.%, as a mean over directions", "methods_and_checks": ["The cold residual resistivity of a lone relaxed defect, by plane-wave PAW DFT, with no spin–orbit coupling. This method passed its lab check on elemental metals. The main method differed from the measured residual resistivities of 67 solutes and vacancies, in 12 elemental metals, by 30% on average, where our limit for passing is 35%. The 6 vacancies were off by a factor of 1.6 on average (5 too high), and the 12 solutes in cobalt by a factor of 1.6 on average (11 too low). The worst was a magnetic solute, too low by a factor of 4.9 in r²SCAN, but within a quarter in three other functionals. The main method differed from 6 less certain values, among them Ru's only two, by a factor of 2.3 on average. We found no measurement for Rh, Ir or a compound."], "members": [{"member": "H", "note": "Spin–orbit coupling, which these values lack, raises the small cell's by 67%.", "r²SCAN": 9.64, "PBEsol": 9.04, "RPBE": 8.76, "LAK": 9.71}, {"member": "N", "note": "The small cell's value is 48% lower, so the large one's may not have converged. Its r²SCAN energy of formation is about 0.3 eV lower than in the small cell, and so may not have converged. Spin–orbit coupling, which these values lack, raises the small cell's by 18%.", "r²SCAN": 42.2, "PBEsol": 41.1, "RPBE": 41.7, "LAK": 47.9}, {"member": "O", "note": "Spin–orbit coupling, which these values lack, raises the small cell's by 19%.", "r²SCAN": 33.9, "PBEsol": 28.2, "RPBE": 25.5, "LAK": 42.8}, {"member": "F", "note": "The small cell's value is 36% lower, so the large one's may not have converged. Its r²SCAN energy of formation is about 0.3 eV lower than in the small cell, and so may not have converged. Spin–orbit coupling, which these values lack, raises the small cell's by 29%.", "r²SCAN": 14.6, "PBEsol": 13.0, "RPBE": 12.9, "LAK": 17.9}, {"member": "Cl", "note": "The small cell's value is 31% lower, so the large one's may not have converged. Its r²SCAN energy of formation is about 0.7 eV lower than in the small cell, and so may not have converged. Spin–orbit coupling, which these values lack, raises the small cell's by 25%.", "r²SCAN": 31.4, "PBEsol": 28.8, "RPBE": 29.1, "LAK": 37.7}], "agreement": {"margin": 0.1, "all methods": {"on_each_member's_sign": {"agree": 5, "disagree": 0}, "on_each_pair's_order": {"agree": 9, "disagree": 1}}, "PBEsol against r²SCAN": {"on_each_member's_sign": {"agree": 5, "disagree": 0}, "on_each_pair's_order": {"agree": 9, "disagree": 1}, "mean_difference": -2.32, "mean_absolute_difference_as_percent_of_the_mean_size": 8.8, "mean_absolute_difference_in_changes_between_members_as_percent_of_their_mean_size": 13.9}, "RPBE against r²SCAN": {"on_each_member's_sign": {"agree": 5, "disagree": 0}, "on_each_pair's_order": {"agree": 9, "disagree": 1}, "mean_difference": -2.76, "mean_absolute_difference_as_percent_of_the_mean_size": 10.5, "mean_absolute_difference_in_changes_between_members_as_percent_of_their_mean_size": 20.4}, "LAK against r²SCAN": {"on_each_member's_sign": {"agree": 5, "disagree": 0}, "on_each_pair's_order": {"agree": 10, "disagree": 0}, "mean_difference": 4.85, "mean_absolute_difference_as_percent_of_the_mean_size": 18.4, "mean_absolute_difference_in_changes_between_members_as_percent_of_their_mean_size": 24.5}}}]}